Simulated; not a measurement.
{"material": "amorphous Si₃N₄", "defect": "Mn in place of Si", "method": "These results are calculated by density functional theory, in the hybrid HSE06 unless a key names another functional. The film is modelled by 6 periodic cells, with no surface, which were chosen from 32 for a low energy, a wide gap and few dangling bonds. First learned NEP potentials quenched them from the melt at about 20 K/ps and a chosen density, with springs against gas molecules, and the learned PET-MAD-S 1.6 annealed those. r²SCAN then aged each by keeping whichever of over 100 local disturbances lowered it, and r²SCAN+rVV10 relaxed it to zero stress. Plain r²SCAN then relaxed its atoms once more. Each site is a random Si atom of a cell. The film only relaxes about the defect, and isn't melted or annealed with it, so an impurity that was there during growth may be bonded otherwise. Our plane-wave PAW DFT code relaxed each charge at fixed volume and spin, first in r²SCAN (500 eV) from distorted starts and from the neighbouring charges' structures, and then in HSE06 (450 eV) from the best of those, at Γ. Spin–orbit coupling and zero-point motion are left out. Charged cells have Kumagai and Oba's correction, and vertical levels that of Gake et al., both in our own code, with the film's dielectric constants from perturbation theory in r²SCAN, at Γ in one to three of its cells.", "known_error": "In our tests, mostly on vacancies, H and main-group guests in oxides and nitrides, a site's thermodynamic level in HSE06 moved by 0.05 eV in VASP at the same structures (root mean square), by 0.2 in a cell four times as large, and by 0.2 with 60% more starts, which moved a mean of six sites by 0.1. Most hardly moved, and a few by 1 eV or more. Those starts moved HSE06's vertical levels by 0.4 eV, and formation energies in both HSE06 and r²SCAN by 0.2, apart from two sites in Si₃N₄. Where we compared them, HSE06's gaps of such cells lay from about 1.5 eV under measured ones (SiO₂ and AlN) to about 1 over (Nb₂O₅), so whether a level near an edge is in a real film's gap isn't settled.", "check_against_measurements": "We found no measured level of an identified defect in an amorphous nitride. In HSE06, eleven vertical levels in amorphous oxides were 0.9 eV from measured absorption, photoemission and detrapping energies (root mean square), which misses our bar of 0.6, though an absorption also has the attraction that these leave out. The error in a change was 1.2 eV, against 2.1 for predicting none. HSE06's thermodynamic levels in two silicate glasses failed against redox potentials in melts: under 80% of pairs were in order, and changes were worse than predicting none. A melt compensates each charge and these cells don't, and the errors follow the defect's charge, by about 1 eV for each unit.", "definitions": "A level is the Fermi level at which two relaxed charges are equal in energy, whatever barrier lies between them. A vertical level keeps the atoms of its first charge, and has no attraction between electron and hole. Each method's edges are its own highest filled and lowest empty levels of the same cell with nothing added. They can be tail states, and they and the film's own traps can lie on the miscoordinated atoms that a fast quench leaves. U is the level at which a charge gains an electron less that at which it loses one. It is given only at sites where every carrier is on or beside the defect, and the spin on the Mn changes in both steps with no bond between anions made or broken, so its mean needn't be the difference of the mean levels. A carrier counts as spread if under about half of it lies in a sphere of 15 atoms' volume. So small a cell can't hold a shallow, hydrogen-like state. A state with no unpaired electron is spin-restricted. Each method has its own state of each charge, which is the lowest that it found, except that one with a spread carrier has to be 0.7 eV lower to count, and one with a carrier trapped elsewhere 0.5 eV. Charges that weren't tried can be lower, as the film itself can trap further carriers. A bond is any contact within 0.45 Å of the covalent radii's sum that no third atom bridges at over 80°. Formation energies have the Fermi level at the method's own valence edge, and exchange atoms with δ-Mn and Si. They leave out what the glass itself gained, where undoing the defect shows a gain. If the Mn held all the change, its formal valence would be the charge plus 4. An atom's spin or share is that in its Voronoi cell.", "charges_tried": ["+1", "0", "−1", "−2"], "site": "3 of 6", "place_angstrom": [1.0, 5.84, 5.91], "bonds_of_the_Si_that_was_there_in_r2scan": "N at 1.74, N at 1.77, N at 1.78, N at 1.81 Å", "the_host_cells_atoms_by_number_of_bonds_in_r2scan": {"N": {"2": 2, "3": 58, "4": 4}, "Si": {"4": 46, "5": 2}}, "structure_before_relaxing_made_from_the_r2scan_host": {"lattice_angstrom": [[10.363, -0.041, -0.136], [-0.044, 10.863, -0.003], [-0.137, -0.004, 10.615]], "positions_angstrom": {"N1": [3.04, 2.51, 8.43], "N2": [-0.09, 9.05, 1.24], "N3": [1.96, 9.87, 6.26], "N4": [-0.07, 11.38, 4.75], "N5": [0.28, 3.41, 8.57], "N6": [6.81, 1.57, 6.49], "N7": [0.49, 6.35, 8.91], "N8": [5.92, 7.85, 3.99], "N9": [4.31, 0.57, 6.84], "N10": [3.05, 3.86, 4.14], "N11": [4.93, 1.54, 4.39], "N12": [10.06, 4.34, 0.41], "N13": [9.51, 6.53, 1.94], "N14": [2.11, 1.58, 4.83], "N15": [7.26, 5.48, 0.38], "N16": [8.99, 7.84, 4.51], "N17": [4.69, 0.67, 9.92], "N18": [4.78, 9.0, 10.05], "N19": [0.64, 0.8, 7.42], "N20": [9.69, 5.72, 6.24], "N21": [2.15, 7.24, 5.91], "N22": [6.83, 2.34, 9.8], "N23": [4.6, 6.34, 0.4], "N24": [0.63, 3.12, 2.92], "N25": [9.13, 1.8, 0.97], "N26": [2.05, 4.66, 6.71], "N27": [8.69, 7.51, 9.84], "N28": [7.23, 5.23, 6.66], "N29": [8.1, 3.93, 2.38], "N30": [4.66, 8.51, 6.81], "N31": [4.69, 3.41, 6.43], "N32": [3.4, 6.92, 8.5], "N33": [0.88, 5.75, 4.14], "N34": [4.54, 5.79, 5.53], "N35": [4.69, 3.61, 0.44], "N36": [1.81, 2.39, 0.62], "N37": [10.05, 8.76, 7.19], "N38": [7.55, 8.2, 1.79], "N39": [2.55, 10.18, 0.77], "N40": [6.65, 3.65, 4.76], "N41": [8.69, -0.62, 2.88], "N42": [6.31, 1.79, 1.8], "N43": [3.6, 1.41, 2.37], "N44": [8.1, 1.71, 3.92], "N45": [7.56, 7.81, 6.54], "N46": [8.73, 0.95, 8.56], "N47": [0.87, 8.62, 3.64], "N48": [9.04, 2.95, 6.47], "N49": [3.75, 7.38, 2.89], "N50": [0.96, 0.48, 2.42], "N51": [7.62, 5.99, 4.08], "N52": [3.59, 9.48, 4.52], "N53": [2.67, 10.45, 8.66], "N54": [5.63, 10.14, 2.57], "N55": [8.56, 5.0, 8.76], "N56": [6.17, 7.05, 8.76], "N57": [2.23, 7.42, 0.35], "N58": [7.39, 10.55, 0.2], "N59": [5.56, 5.2, 2.7], "N60": [2.22, 4.71, 9.71], "N61": [8.18, 10.38, 5.86], "N62": [0.71, 9.08, 9.41], "N63": [2.53, 4.99, 1.76], "N64": [6.62, 9.94, 8.14], "Si65": [9.86, 1.98, 7.73], "Si66": [3.51, 10.14, 10.1], "Si67": [7.54, 6.21, 9.46], "Si68": [3.42, 2.16, 3.93], "Si69": [7.61, 0.29, 7.33], "Si70": [-0.07, 7.1, 3.56], "Si71": [3.61, 1.02, 8.36], "Si72": [1.25, 0.56, 5.87], "Si73": [4.93, 6.43, 3.76], "Si74": [6.28, 8.32, 7.52], "Si75": [5.98, 10.22, 9.72], "Si76": [5.22, 0.94, 2.8], "Si77": [3.81, 9.92, 6.21], "Si78": [7.52, 7.58, 3.44], "Si79": [2.05, 8.69, 4.9], "Si80": [8.7, 0.21, 4.36], "Si81": [7.75, 2.52, 5.39], "Si82": [1.98, 3.71, 8.28], "Si83": [2.07, 6.41, 9.5], "Si84": [8.74, 4.54, 7.14], "Si85": [10.15, 4.77, 9.37], "Si86": [2.92, 3.82, 0.46], "Si87": [9.01, 7.86, 0.9], "Si88": [2.27, 0.89, 1.43], "Si89": [0.0, 9.91, 2.71], "Si90": [6.99, 4.6, 3.44], "Si91": [5.61, 5.08, 0.93], "Si92": [0.8, 1.6, 3.7], "Si93": [5.21, 1.77, 6.05], "Si94": [1.71, 4.5, 3.22], "Si95": [7.26, 9.9, 1.81], "Si96": [1.07, 9.98, 7.97], "Si97": [3.63, 7.11, 6.8], "Si98": [0.2, 2.86, 1.2], "Si99": [5.88, 4.57, 6.0], "Si100": [3.42, 4.32, 5.73], "Si101": [7.94, 2.22, 2.23], "Si102": [5.66, 2.2, 0.15], "Si103": [3.22, 6.58, 1.46], "Si104": [8.75, 5.05, 1.27], "Si105": [8.83, 8.81, 6.04], "Si106": [4.71, 7.31, 9.63], "Si107": [1.38, 8.93, 0.37], "Si108": [10.0, 7.84, 8.69], "Si109": [8.15, 6.4, 5.68], "Si110": [8.03, 1.26, 10.16], "Si111": [4.7, 8.87, 3.36], "Mn112": [1.0, 5.84, 5.91]}}, "gap_in_hse06_ev": 4.19, "gap_in_r2scan_ev": 3.3, "levels": [{"charges": "+1/0", "above_valence_edge_in_hse06_ev": 0.2, "below_conduction_edge_in_hse06_ev": 3.99, "above_valence_edge_in_r2scan_ev": -0.07, "notes_on_hse06": ["Here a carrier lies mainly on the film's atoms beyond the defect's first neighbours at charge +1 and 0, in a trap that the film has anyway or that the defect made."]}, {"charges": "0/−1", "above_valence_edge_in_hse06_ev": 0.72, "below_conduction_edge_in_hse06_ev": 3.47, "above_valence_edge_in_r2scan_ev": 0.24, "notes_on_hse06": ["Here a carrier lies mainly on the film's atoms beyond the defect's first neighbours at charge 0, in a trap that the film has anyway or that the defect made."]}, {"charges": "−1/−2", "above_valence_edge_in_hse06_ev": 2.28, "below_conduction_edge_in_hse06_ev": 1.9, "above_valence_edge_in_r2scan_ev": 2.0}], "vertical_levels": [{"from_charge": "−1", "to_charge": "−2", "above_valence_edge_in_hse06_ev": 3.17, "below_conduction_edge_in_hse06_ev": 1.01}, {"from_charge": "−2", "to_charge": "−1", "above_valence_edge_in_hse06_ev": 1.41, "below_conduction_edge_in_hse06_ev": 2.77}], "states_in_hse06": [{"charge": "+1", "unpaired_electrons": 2, "carriers": "some trapped elsewhere in the film", "lowest_of_the_charges_tried_at_fermi_levels": "below 0.20 eV", "formation_energy_in_r2scan_ev": 2.79, "correction_included_in_hse06_ev": 0.38, "bonds_of_the_added_Mn": "N at 1.87, N at 1.93, N at 1.95, N at 2.05 Å", "atoms_with_most_spin": [{"atom": "Mn112", "spin": 3.75}, {"atom": "N22", "spin": -0.8, "from_the_added_atom_angstrom": 7.0, "bonds": "Si at 1.71, Si at 1.73 Å"}, {"atom": "N1", "spin": -0.75, "from_the_added_atom_angstrom": 4.8, "bonds": "Si at 1.65, Si at 1.69 Å"}], "other_minima": [{"uncorrected_energy_over_this_in_hse06_ev": 0.0, "unpaired_electrons": 4}, {"uncorrected_energy_over_this_in_hse06_ev": 0.25, "unpaired_electrons": 4}, {"uncorrected_energy_over_this_in_hse06_ev": 0.25, "unpaired_electrons": 2}], "unpaired_electrons_tried_in_either_method": [0, 2, 4], "starts": {"HSE06": 4, "r²SCAN": 19}, "largest_force_ev_per_angstrom": 0.018, "relaxed_positions_of_atoms_that_moved_over_0.15_angstrom": {"N20": [9.46, 5.64, 6.23], "N21": [2.32, 7.31, 5.8], "N22": [6.92, 2.4, 9.95], "N26": [2.16, 4.64, 6.86], "N28": [7.07, 5.19, 6.81], "Si109": [7.97, 6.31, 5.77], "Mn112": [0.9, 6.01, 6.0]}}, {"charge": "0", "unpaired_electrons": 5, "carriers": "some trapped elsewhere in the film", "lowest_of_the_charges_tried_at_fermi_levels": "above 0.20 eV and below 0.72 eV", "formation_energy_in_r2scan_ev": 2.72, "bonds_of_the_added_Mn": "N at 1.87, N at 1.94, N at 1.96, N at 2.04 Å", "atoms_with_most_spin": [{"atom": "Mn112", "spin": 3.75}, {"atom": "N22", "spin": 0.8, "from_the_added_atom_angstrom": 7.0, "bonds": "Si at 1.71, Si at 1.73 Å"}], "other_minima": [{"uncorrected_energy_over_this_in_hse06_ev": 0.22, "unpaired_electrons": 3}], "unpaired_electrons_tried_in_either_method": [1, 3, 5], "starts": {"HSE06": 2, "r²SCAN": 18}, "largest_force_ev_per_angstrom": 0.017, "relaxed_positions_of_atoms_that_moved_over_0.15_angstrom": {"N1": [3.08, 2.49, 8.59], "N20": [9.47, 5.63, 6.23], "N21": [2.33, 7.31, 5.8], "N22": [6.91, 2.39, 9.95], "N26": [2.16, 4.63, 6.87], "N28": [7.08, 5.18, 6.8], "Si109": [7.98, 6.3, 5.78], "Mn112": [0.92, 5.99, 6.0]}}, {"charge": "−1", "unpaired_electrons": 4, "carriers": "on or beside the defect", "lowest_of_the_charges_tried_at_fermi_levels": "above 0.72 eV and below 2.28 eV", "formation_energy_in_r2scan_ev": 2.96, "correction_included_in_hse06_ev": 0.14, "bonds_of_the_added_Mn": "N at 1.87, N at 1.94, N at 1.96, N at 2.04 Å", "atoms_with_most_spin": [{"atom": "Mn112", "spin": 3.75}], "unpaired_electrons_tried_in_either_method": [0, 2, 4], "starts": {"HSE06": 1, "r²SCAN": 14}, "largest_force_ev_per_angstrom": 0.017, "relaxed_positions_of_atoms_that_moved_over_0.15_angstrom": {"N20": [9.47, 5.63, 6.23], "N21": [2.33, 7.3, 5.8], "N26": [2.17, 4.63, 6.87], "N28": [7.08, 5.18, 6.79], "Si109": [7.99, 6.31, 5.78], "Mn112": [0.92, 5.99, 6.0]}}, {"charge": "−2", "unpaired_electrons": 5, "carriers": "on or beside the defect", "lowest_of_the_charges_tried_at_fermi_levels": "above 2.28 eV", "formation_energy_in_r2scan_ev": 4.96, "correction_included_in_hse06_ev": 0.7, "bonds_of_the_added_Mn": "N at 1.95, N at 2.04, N at 2.07, N at 2.13 Å", "atoms_with_most_spin": [{"atom": "Mn112", "spin": 4.53}], "unpaired_electrons_tried_in_either_method": [1, 3, 5], "starts": {"HSE06": 1, "r²SCAN": 14}, "largest_force_ev_per_angstrom": 0.038, "relaxed_positions_of_atoms_that_moved_over_0.15_angstrom": {"N1": [3.09, 2.46, 8.64], "N16": [9.0, 7.95, 4.4], "N20": [9.36, 5.7, 6.29], "N21": [2.35, 7.37, 5.81], "N26": [2.18, 4.54, 6.87], "N28": [6.99, 5.18, 6.86], "N33": [0.88, 5.81, 3.94], "N51": [7.48, 6.05, 4.18], "Si84": [8.58, 4.52, 7.19], "Si109": [7.89, 6.31, 5.84], "Mn112": [0.91, 5.92, 6.07]}}]}